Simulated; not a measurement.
{"formula": "Co2Rh5Ir2", "space_group": "C2/m", "property": "relaxed structure and formation energy", "method": {"name": "r²SCAN", "program": "dft", "known_error": "On magnetic metals in our tests, it missed measured formation enthalpies by 0.08 eV per atom and volumes by 2% on average. Its competing phases and elements may have used any of our builds. Put on one zero, their energies agreed within 0.13 meV per atom in nine of ten, but about one magnetic run in fifty ended in another state."}, "notes": ["A learned potential took the relaxation's first steps, and DFT finished it. No distortion of lower symmetry was looked for, except any that an order of spins or orbitals brings, so the crystal may be unstable against one.", "The values with spin–orbit coupling rest on a further run, with no atom moved and the spins started along c. All the others leave it out.", "The hull is built from a list of measured and predicted phases of these elements, in the same method. Most of those were relaxed by a learned potential and then loosely by DFT, which in a few left the potential's cell as it was.", "In our tests the cohesive energies of 22 transition metals missed by 0.4 eV per atom on average, and a compound carries its elements' errors in proportion.", "The states at the Fermi level are averaged over about 0.1 eV.", "A label such as Rh1 counts that element's sites, in the structure's order.", "The formation energy is relative to ferromagnetic fcc Co (lower in r²SCAN than its usual form), fcc Rh and fcc Ir.", "Our list of phases has no other structure of this formula, so none was compared.", "r²SCAN puts the magnetic metals Cr, Fe and Co too low in energy beside many of their compounds, so one that has been made can seem unstable, most of all where that element is among its competing phases. In our tests, the formation energies of CoSb, Co₂P, Zr₂Co, HfCo₂, FeGe, FeSi and Cr₃Si lay about 0.1 to 0.2 eV per atom above measured ones, but those of Pt's alloys with Cr or Fe (CrPt₃, FePt, FePt₃ and Fe₃Pt) lay about as far below.", "r²SCAN can give a metal moments that are too large, or that the real one lacks, and can choose the wrong order."], "structure": {"cell": {"a": 11.286, "b": 3.765, "c": 5.947, "beta": 108.52}, "sites": [["Co", "4i", 0.4496, 0, 0.6641], ["Rh", "2a", 0, 0, 0], ["Rh", "4i", 0.2234, 0, 0.3325], ["Rh", "4i", 0.3366, 0, 0.0006], ["Ir", "4i", 0.1092, 0, 0.6601]], "relaxed_in": "r²SCAN", "before_relaxation": {"source": "a calculated one from the Alexandria database", "space_group": "C2/m", "cell": {"a": 11.39, "b": 3.782, "c": 5.999, "beta": 108.57}, "sites": [["Co", "4i", 0.4479, 0, 0.6608], ["Rh", "2a", 0, 0, 0], ["Rh", "4i", 0.2232, 0, 0.3345], ["Rh", "4i", 0.3363, 0, 0.0016], ["Ir", "4i", 0.1076, 0, 0.6594]]}}, "values": {"formation_energy_eV_per_atom": 0.025, "energy_above_hull_meV_per_atom": 52, "cohesive_energy_eV_per_atom": 5.63, "band_gap_eV": 0.0, "states_at_fermi_level_per_eV_per_atom": 1.07, "unenhanced_sommerfeld_coefficient_mJ_per_K2_per_mol_of_atoms": 2.51, "density_g_per_cm3": 14.09, "volume_Å3_per_atom": 13.31, "magnetic_order": "antiferromagnetic", "kind_of_order_is_decided_in_this_method": true, "net_moment_μB_per_formula_unit": 0.0, "formation_energy_with_spin_orbit_eV_per_atom": 0.018, "band_gap_with_spin_orbit_eV": 0.0, "states_at_fermi_level_with_spin_orbit_per_eV_per_atom": 1.06, "dimensions_of_bonding": 3, "is_polar": false, "nearest_neighbours_Å": {"Co–Co": 2.55, "Ir–Ir": 2.59, "Co–Rh": 2.6, "Rh–Rh": 2.64, "Rh–Ir": 2.66}, "neighbours": {"Co": "1 Co at 2.55 Å, 7 Rh at 2.60 to 2.72 Å and 4 Ir (2 at 2.61 and 2 at 2.62 Å) [cuboctahedron]", "Rh1": "6 Rh (4 at 2.64 and 2 at 2.66 Å), 4 Co at 2.67 Å and 2 Ir at 2.68 Å [cuboctahedron]", "Rh2": "3 Ir at 2.66 Å, 6 Rh (3 at 2.66 and 3 at 2.67 Å) and 3 Co (1 at 2.69 and 2 at 2.72 Å) [cuboctahedron]", "Rh3": "2 Co at 2.60 and 2.69 Å, 7 Rh at 2.64 to 2.71 Å and 3 Ir (2 at 2.68 and 1 at 2.72 Å) [cuboctahedron]", "Ir": "1 Ir at 2.59 Å, 4 Co (2 at 2.61 and 2 at 2.62 Å) and 7 Rh (3 at 2.66, 3 at 2.68 and 1 at 2.72 Å) [cuboctahedron]"}, "lowest_mixture_of_other_formulas": [{"formula": "Rh2Ir", "space_group": "Immm", "share_of_atoms": 0.468, "formation_energy_eV_per_atom": -0.025, "structure_is_from": "Alexandria"}, {"formula": "Co7Rh6", "space_group": "R-3m", "share_of_atoms": 0.413, "formation_energy_eV_per_atom": -0.029, "structure_is_from": "our own calculations"}, {"formula": "Rh4Ir5", "space_group": "I4/mmm", "share_of_atoms": 0.119, "formation_energy_eV_per_atom": -0.028, "structure_is_from": "OQMD"}], "energy_above_that_mixture_meV_per_atom": 52}, "run_times": {"relaxation_and_ground_state": ["The learned potential PET-OMat, first guess at the structure, which DFT may not use (9 atoms): 14 s on 4 vCPUs (AMD EPYC).", "r²SCAN single point, 2 runs (9 atoms): 16 s (80 k-points, spin-polarised) and 16 s (432 k-points, light settings) on 4 vCPUs (AMD EPYC).", "r²SCAN single point, 17 runs (spin-polarised): from 9 s (9 atoms, 432 k-points, light settings) to 51 s (18 atoms, 240 k-points, light settings) on 16 vCPUs (AMD EPYC), summing to 8.0 min.", "r²SCAN relaxation, 3 runs (spin-polarised): from 21 s (9 atoms, 360 k-points, 5 steps) to 65 s (9 atoms, 360 k-points, 7 steps) on 16 vCPUs (AMD EPYC), summing to 2.1 min.", "r²SCAN single point with band energies (18 atoms, 480 k-points, bands at 239 k-points, spin-polarised): 99 s on 16 vCPUs (AMD EPYC).", "r²SCAN single point with density of states (18 atoms, 108 k-points, 864-point k-mesh for the density of states, spin-polarised): 54 s on 16 vCPUs (AMD EPYC).", "r²SCAN+SOC single point with density of states (18 atoms, 108 k-points, 864-point k-mesh for the density of states): 2.4 min on 16 vCPUs (AMD EPYC).", "Together these used 4.1 vCPU-hours."]}}